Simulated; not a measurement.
{"formula": "CrF5", "space_group": "Pnma", "property": "magnetic ground state among collinear orders", "method": {"name": "r²SCAN+U+rVV10 (U = 1 eV on Cr)", "program": "dft", "known_error": "On oxides and halides with a U in our tests, it told rightly whether a magnet has a net moment or is an antiferromagnet in 158 of 184, missed measured ordered moments by 0.3 μB on average, and gave an order to 10 of 11 that really have none. Its competing phases and elements may have used any of our builds. Put on one zero, their energies agreed within 0.13 meV per atom in nine of ten, but about one magnetic run in fifty ended in another state."}, "notes": ["The moments are spins alone, and a site's is that within a sphere whose radius is about 0.4 of its atom's shortest bond.", "A label such as F2 counts that element's sites, in the structure's order.", "In our tests on five chlorides and bromides, the gap in r²SCAN with a U was up to 1.5 eV too narrow. We have tested no fluoride, whose gap may be several eV too narrow."], "caution": "Some of these results are doubtful; see the notes after them.", "values": {"magnetic_order": "antiferromagnetic", "kind_of_order_is_decided_in_this_method": false, "net_moment_μB_per_formula_unit": 0.0, "site_moments_μB": {"Cr": [0.83, -0.83], "F2": [0.03, -0.03], "F3": [0.03, -0.03], "F4": [0.06, -0.06]}, "list_of_orders": [{"order": "spins opposed in all of the Cr–Cr pairs at 3.73 Å, half at 4.86 Å and none at 5.63 Å", "energy_meV_per_magnetic_atom": -0.8}, {"order": "the ground state's order (spins opposed in all of the Cr–Cr pairs at 3.73 Å, all at 4.86 Å and all at 5.63 Å)", "energy_meV_per_magnetic_atom": -0.6}, {"order": "spins opposed in all of the Cr–Cr pairs at 3.73 Å, half at 4.86 Å and all at 5.63 Å", "energy_meV_per_magnetic_atom": -0.6}, {"order": "spins opposed in all of the Cr–Cr pairs at 3.73 Å, none at 4.86 Å and all at 5.63 Å", "energy_meV_per_magnetic_atom": -0.6}, {"order": "parallel spins", "energy_meV_per_magnetic_atom": 0}]}, "structure": {"cell": {"a": 5.31, "b": 7.984, "c": 7.598}, "sites": [["Cr", "4c", 0.2636, 0.25, 0.077], ["F", "4c", 0.0854, 0.25, 0.3012], ["F", "4c", 0.4272, 0.25, 0.8843], ["F", "4c", 0.4816, 0.25, 0.53], ["F", "8d", 0.2242, 0.5401, 0.614]], "relaxed_in": "r²SCAN+U+rVV10 (U = 1 eV on Cr)", "starting_structure": "a guess, made by putting other elements into another crystal's structure, and relaxing or resizing it with learned potentials"}, "ground_state": {"method": "r²SCAN+U+rVV10", "program": "dft", "energy_above_hull_meV_per_atom": 15}, "notes_on_the_results": {"notes": ["By their coarse meshes of k-points, the list's energies can be several meV off.", "The lowest orders that were compared lie within 1 meV per magnetic atom of each other, so in this method the crystal would order only below about 10 K, if at all, unless other pairs of spins couple more strongly.", "The crystal lies 15 meV per atom above another structure of this formula, one from the Materials Project in space group Pbcm.", "The magnetic order is undecided, since the lowest states are too close to rank with confidence. One of them has a net moment of 0.5 μB per formula unit, and the values are for another. Spins are opposed in all of the Cr–Cr pairs at 3.74 Å and in all at 4.86 Å. The spins form alternating (100) layers, 2.7 Å apart. The pairs that F bridges at over 140° are Cr–F–Cr at 3.74 Å (147°), all opposed.", "This is the lowest state found from 18 collinear starts. The list's distances and energies, per Cr, are from rougher runs with fewer k-points, on the structure relaxed from parallel spins. With the two compared states relaxed and with the full k-points, this state lies 0.8 meV per Cr below parallel spins. The order that is lowest in the list has no final run to set against this one, so the pattern of the opposed spins is in doubt. The gap depends on the order: in r²SCAN+U+rVV10 and on the same k-points, another state, with a net moment of 0.5 μB per formula unit, has a gap that is 0.07 eV narrower. The list leaves out further states, from −0.6 up.", "The electrons with a U may settle in several states, and this is the lowest that a search found in this cell."]}}